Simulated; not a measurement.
{"formula": "MgHfGa", "space_group": "P6_3/mmc", "property": "electric field gradients and quadrupole couplings", "method": {"name": "r²SCAN", "program": "dft", "known_error": "In our tests on 74 crystals, 83 quadrupole couplings of various elements lay typically 10% from the measured ones, and within 25% four times in five, though small ones can be far off."}, "notes": ["The gradients are for atoms at rest. Vzz is the tensor's principal value of largest size. A coupling is the size of eQVzz/h, for the isotope's tabulated quadrupole moment Q (Stone, IAEA, INDC(NDS)-0833, 2021).", "Spin–orbit coupling is left out, which can move the gradients at and beside Hf. In our tests it moved some heavy elements' by next to nothing, and Bi's in Bi₂Se₃ by over half."], "caution": "Some of these results are doubtful; see the notes after them.", "values": {"sites": {"Mg": {"Vzz_1e21_V_per_m2": 1.4, "asymmetry": 0.0, "isotope": "25Mg", "quadrupole_coupling_size_MHz": 6.76, "highest_NQR_line_MHz": 2.03}, "Hf": {"Vzz_1e21_V_per_m2": -32.4, "asymmetry": 0.0, "isotope": "177Hf", "quadrupole_coupling_size_MHz": 2638, "highest_NQR_line_MHz": 565}, "Ga": {"Vzz_1e21_V_per_m2": 1.87, "asymmetry": 0.0, "Vzz_axis": "along c", "isotope": "69Ga", "quadrupole_coupling_size_MHz": 7.75, "highest_NQR_line_MHz": 3.88}}}, "structure": {"cell": {"a": 4.55, "c": 6.199}, "sites": [["Mg", "2c", "1/3", "2/3", 0.25], ["Hf", "2a", 0, 0, 0], ["Ga", "2d", "1/3", "2/3", 0.75]], "relaxed_in": "r²SCAN", "starting_structure": "a calculated one from the Alexandria database"}, "ground_state": {"method": "r²SCAN", "program": "dft", "energy_above_hull_meV_per_atom": 132, "magnetic_order": "none"}, "notes_on_the_results": {"notes": ["By Löwdin's projections, Ga's p orbital along the axis of Vzz holds 1.04 electrons, and the two across it 1.05 each on average. These counts move charge from anions to cations, so they compare only between sites with like neighbours, and to about 0.03 electron. In our tests an imbalance of under 0.2 electron followed the gradient poorly.", "At Mg and Hf, a coarser mesh of k-points may change the gradient by up to a quarter, or by 0.04 × 10²¹ V/m² where it is small."]}, "run_times": {"this_property": ["r²SCAN single point with electric field gradients, 2 runs (6 atoms): 42 s (2,156 k-points) and 65 s (4,212 k-points) on 4 vCPUs (Intel Xeon).", "r²SCAN single point (6 atoms, 968 k-points): 31 s on 4 vCPUs (Intel Xeon).", "Together these used 9.2 vCPU-minutes."]}}